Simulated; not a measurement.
{"formula": "C2H10N2O6P2Zn2", "space_group": "P2_1/c", "property": "point defect", "of": {"defect": "F on O's site", "site": ["O", "4e", 0.433, 0.7304, 0.2047]}, "method": {"name": "HSE06 supercell at one k-point, with the atoms held where r²SCAN+rVV10 left them after a search in PBEsol, and corrected for its size", "program": "VASP 6.6.1, with our DFT code for the band gap and the permittivities, and pydefect 0.10.1 for the correction"}, "notes": ["Charges from +1 to −1 were calculated, in a supercell of 96 atoms whose images lie 8.5 Å apart. There, at one mean-value k-point, away from Γ, VASP relaxed 13 defect structures with PBEsol, and then, with r²SCAN+rVV10, the best at each charge that the defect held. A relaxation stops, often at its first step in the second functional, once it is predicted to gain under 4 meV more in the first or 8 meV in the second, and that gain is counted. One that runs out of steps may have up to 50 meV left. The size correction (after Kumagai and Oba) uses a static permittivity of 4.1 to 5.3 by axis. Of three sites it is on the one that is lowest at a charge of +1, by 0.06 and 0.11 eV in PBEsol. Its other charges were started only there, and on another site its levels may differ.", "Only the nearest neighbours are listed, so longer bonds may be left out.", "The remaining notes are on the crystal's structure and ground state.", "The gap in r²SCAN+rVV10 is typically 20 to 30% too narrow, by our tests."], "caution": "Some of these results are doubtful; see the notes after them.", "structure": {"cell": {"a": 5.862, "b": 10.889, "c": 8.49, "beta": 118.88}, "sites": [["N", "4e", 0.1849, 0.1095, 0.4292], ["H", "4e", 0.0888, 0.1873, 0.4328], ["H", "4e", 0.1505, -0.0002, 0.7054], ["H", "4e", 0.141, 0.5818, 0.9278], ["H", "4e", 0.3524, 0.1076, 0.5506], ["H", "4e", 0.3836, 0.6423, 0.463], ["Zn", "4e", 0.276, 0.1203, 0.2317], ["C", "4e", 0.0305, 0.0005, 0.4224], ["P", "4e", 0.3071, 0.6541, 0.5958], ["O", "4e", 0.0101, 0.6658, 0.4998], ["O", "4e", 0.4042, 0.5404, 0.7151], ["O", "4e", 0.433, 0.7304, 0.2047]], "relaxed_in": "r²SCAN+rVV10", "starting_structure": "a measured one from the Crystallography Open Database"}, "values": {"host_band_gap_eV": 7.09, "stable_charges": [1, -1], "transition_levels": [{"charges": "+1/-1", "above_valence_band_eV": 4.21, "below_conduction_band_eV": 2.88}]}, "ground_state": {"method": "r²SCAN+rVV10", "program": "our DFT code", "energy_above_hull_meV_per_atom": 76, "magnetic_order": "none"}, "notes_on_the_results": {"notes": ["VASP then ran HSE06 on three of the defect's structures and on the perfect cell, with the atoms held. Those are the states that were stable in r²SCAN or might become so, and the hybrid hasn't tested any other charge. The valence-band top is the perfect cell's highest level, moved by r²SCAN's step from its k-point to the true top, and the gap of 7.1 eV is HSE06's by our DFT code.", "As the Fermi level rises through the gap, the defect's charge goes from +1 to −1. (+1/−1) lies 4.21 eV above the valence-band top and 2.88 eV below the conduction-band bottom. It takes more than one electron at once (negative U), and there the charge 0 lies 0.34 eV higher.", "Counting from the valence-band top, the study from r²SCAN+rVV10's energies, in the same gap, has (+1/−1) at 4.05 eV.", "At a charge of +1, it has 1 P at 1.61 Å, where O had 1 P at 1.52 Å, and lies 0.3 Å off the site. At a charge of −1, it has 1 H at 1.79 Å and 1 Zn at 1.86 Å, where O had 1 P at 1.52 Å and 1 Zn at 1.94 Å (of which 1 P is now 2.76 Å away), and lies 1.1 Å off the site, and one H atom has moved 1.0 Å away from the defect's site.", "HSE06 often makes so wide a gap too narrow, by a few tenths of an eV or, in the widest, by over 2 eV, so levels may lie further from one edge or both than is given, and one just inside the true gap may be missed."], "on_the_method": {"known_error": "Twenty donors' levels were 0.13 eV from measured ones on average, but the eight deeper than 0.1 eV were 0.3 off and the worst 1.2."}}, "run_times": {"this_property": ["Our DFT code, r²SCAN single point, 2 runs (48 atoms): 8 s (24 k-points) and 17 s (80 k-points) on 16 vCPUs (AMD EPYC).", "Our DFT code, r²SCAN single point with band energies, 2 runs (48 atoms, 24 k-points): 10 s (bands at 17 k-points) and 23 s (bands at 79 k-points) on 16 vCPUs (AMD EPYC).", "Our DFT code, HSE06 single point with band energies (48 atoms, 12 k-points, bands at 2 k-points): 3.9 min on 16 vCPUs (Intel Xeon).", "Our DFT code, r²SCAN single point with band energies (48 atoms, 40 k-points, bands at 4 k-points): 18 s on 16 vCPUs (Intel Xeon).", "Our DFT code, r²SCAN DFPT Γ-point phonons, permittivity and Born charges with their ground state (48 atoms, 24 k-points, further k-points of its own for the field's response): 2.9 min on 16 vCPUs (Intel Xeon).", "pydefect, finite-size charge corrections, 14 runs: 2 to 4 s each on 4 vCPUs, summing to 40 s.", "Its runs, timed or not, include those on the perfect crystal, and the semilocal search for the defect's structures."]}}